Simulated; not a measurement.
{"formula": "Rb2ScInO4", "space_group": "P-3m1", "property": "effective masses", "method": {"name": "r²SCAN without spin–orbit coupling or phonons, as the bare bands' conductivity masses, averaged over each edge's carriers at 300 K", "program": "The DFT code and BoltzTraP2 26.3.1", "known_error": "We have no test on bands as narrow as its holes', whose masses depend strongly on the functional, and whose real carriers often hop as small polarons, while in our tests the electrons' masses of 12 semiconductors were 8% off HSE06's."}, "notes": ["A carrier's mass is the harmonic mean over directions.", "The distance to the next band is the least at one k-point, among the states within 0.1 eV of the edge.", "The remaining notes are on the crystal's structure and ground state.", "The gap in r²SCAN is typically 20 to 30% too narrow, by our tests."], "values": {"electron_mass_mₑ": 0.51, "electron_masses_by_direction_mₑ": {"in the ab plane": 0.38, "along c": 1.6}, "electron_density_of_states_mass_mₑ": 0.56, "effective_density_of_conduction_states_at_300_K_per_cm3": 1e+19, "conduction_bottom_at": "Γ", "distance_to_the_next_conduction_band_eV": 1.68, "hole_mass_mₑ": 4.2, "hole_masses_by_direction_mₑ": {"in the ab plane": 3.0, "along c": 36}, "hole_density_of_states_mass_mₑ": 11, "effective_density_of_valence_states_at_300_K_per_cm3": 9.1e+20, "valence_top_at": "A", "distance_to_the_next_valence_band_eV": 0.0}, "structure": {"cell": {"a": 3.295, "c": 12.802}, "sites": [["Rb", "2d", "1/3", "2/3", 0.2485], ["Sc", "1a", 0, 0, 0], ["In", "1b", 0, 0, 0.5], ["O", "2d", "1/3", "2/3", 0.5889], ["O", "2d", "1/3", "2/3", 0.9171]], "relaxed_in": "r²SCAN", "starting_structure": "a calculated one from the Open Quantum Materials Database"}, "ground_state": {"method": "r²SCAN", "program": "dft", "energy_above_hull_meV_per_atom": 4, "magnetic_order": "none"}, "notes_on_the_results": {"notes": ["The valence band comes within 0.02 eV of its top at Γ too.", "Two bands meet at the valence top, to within 5 meV."]}, "run_times": {"this_property": ["r²SCAN single point with band energies, 3 runs (8 atoms, 98 k-points): from 7 s (bands at 126 k-points) to 13 s (bands at 213 k-points) on 4 vCPUs (AMD EPYC), summing to 28 s.", "r²SCAN single point with band energies, 2 runs (8 atoms, 98 k-points, bands at 320 k-points): 4 to 5 s each on 16 vCPUs (AMD EPYC).", "BoltzTraP2, band interpolation and Boltzmann transport (8 atoms, 6 bands, 388 irreducible k-points): 10 s on 4 vCPUs (Intel Xeon).", "Together these used 4.9 vCPU-minutes."]}}